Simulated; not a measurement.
{"formula": "V3OF11", "space_group": "P2_1", "property": "effective masses", "method": {"name": "r²SCAN+U+rVV10 without spin–orbit coupling or phonons, as the bare bands' conductivity masses, averaged over each edge's carriers at 300 K", "program": "The DFT code and BoltzTraP2 26.3.1"}, "notes": ["The layers lie in the ab plane.", "A carrier's mass is the harmonic mean over directions.", "The distance to the next band is the least at one k-point, among the states within 0.1 eV of the edge.", "The masses are averaged over magnetic domains.", "A density-of-states mass is that of one band with both spins which would hold as many carriers.", "The moments are held in their order, which a real crystal may have lost at 300 K. Another order, even of nearly the same energy, can halve or double a heavy mass.", "Values are capped at 50 mₑ. A heavier mass is only rough, and the interpolation's noise can make it far too light.", "These masses can depend strongly on the U, and with the same U two codes differed by a quarter in one of our tests. Real carriers in such a crystal may hop as small polarons, which are left out.", "Coordinates of k are in the reciprocal axes of the conventional cell.", "The remaining notes are on the crystal's structure and ground state.", "In our tests on five chlorides and bromides, the gap in r²SCAN with a U was up to 1.5 eV too narrow. We have tested no fluoride, whose gap may be several eV too narrow.", "r²SCAN+U+rVV10 can choose the wrong magnetic order, or give one to a crystal that really has none.", "A U can give moments to a compound with one d electron that really has none, as it does the metal SrVO₃, and VO₂, whose ions really pair."], "caution": "Some of these results are doubtful; see the notes after them.", "structure": {"cell": {"a": 5.346, "b": 4.954, "c": 13.866, "beta": 98.47}, "sites": [["V", "2a", 0.1084, 0, 0.1646], ["V", "2a", 0.2501, 0.4839, 0.5], ["V", "2a", 0.3622, 0.0139, 0.8291], ["O", "2a", 0.1055, 0.181, 0.7995], ["F", "2a", 0.0593, 0.8544, 0.0502], ["F", "2a", 0.0664, 0.7935, 0.5345], ["F", "2a", 0.1064, 0.0953, 0.2846], ["F", "2a", 0.2287, 0.5997, 0.3816], ["F", "2a", 0.2136, 0.6946, 0.8685], ["F", "2a", 0.2791, 0.2953, 0.1311], ["F", "2a", 0.2706, 0.3563, 0.617], ["F", "2a", 0.4015, 0.8565, 0.7203], ["F", "2a", 0.4153, 0.7967, 0.2002], ["F", "2a", 0.4363, 0.1727, 0.4654], ["F", "2a", 0.446, 0.0987, 0.9507]], "relaxed_in": "r²SCAN+U+rVV10 (U = 1 eV on V)", "starting_structure": "a calculated one from the Materials Project"}, "values": {"electron_mass_mₑ": 26, "electron_masses_by_direction_mₑ": {"along a": 17, "along b": 19, "normal to the ab plane": "over 50"}, "electron_mass_within_layers_mₑ": 18, "electron_density_of_states_mass_mₑ": 9.7, "effective_density_of_conduction_states_at_300_K_per_cm3": 7.6e+20, "conduction_bottom_at": "Γ", "distance_to_the_next_conduction_band_of_its_spin_eV": 0.0, "distance_to_the_conduction_bottom_of_the_other_spin_eV": 0.09, "hole_mass_mₑ": 8.6, "hole_masses_by_direction_mₑ": {"along a": 3.2, "along b": 25, "normal to the ab plane": "over 50"}, "hole_mass_within_layers_mₑ": 5.7, "hole_density_of_states_mass_mₑ": 11, "effective_density_of_valence_states_at_300_K_per_cm3": 9.1e+20, "valence_top_at": "near k = (0.43, 0.25, −0.65)", "distance_to_the_next_valence_band_of_its_spin_eV": 0.0, "distance_to_the_valence_top_of_the_other_spin_eV": 0.26}, "ground_state": {"method": "r²SCAN+U+rVV10", "program": "dft", "energy_above_hull_meV_per_atom": 13, "magnetic_order": "ferrimagnetic", "kind_of_order_is_decided_in_this_method": false}, "notes_on_the_results": {"notes": ["Electrons, whose edge lies at Γ: 16.6 mₑ along a, 19.0 along b and 210 normal to the ab plane, with a harmonic mean of 25.5. Within the layers the mass runs from 16.7 mₑ along a to 19.0 along b, with a harmonic mean of 17.7. Their density-of-states mass, that of one band with both spins which would hold as many carriers as all their valleys do, is 9.71 mₑ. At the edge's own wavevector, the next band of its spin lies 0.06 eV higher. Among the states within 0.1 eV of the edge, that vertical distance falls to zero. The other spin's edge lies about 0.09 eV higher.", "Holes, whose edge lies at a point near k = (0.43, 0.25, −0.65): 3.24 mₑ along a, 25.4 along b and over 1400 normal to the ab plane, with a harmonic mean of 8.60. Within the layers the mass runs from 3.24 mₑ along a to 25.4 along b, with a harmonic mean of 5.74. Their density-of-states mass, that of one band with both spins which would hold as many carriers as all their valleys do, is 11.0 mₑ. At the edge's own wavevector, the next band of its spin lies 0.03 eV lower. Among the states within 0.1 eV of the edge, that vertical distance falls to zero. The other spin's edge lies about 0.26 eV lower.", "HSE06 puts the valence top near k = (0.39, 0.33, 0.06), so the holes' masses may differ from these.", "The gap of these bands, 1.80 eV, is well under HSE06's, 3.54, but HSE06 can overstate the gaps of such compounds, so either may be the nearer.", "The remaining notes are on the crystal's structure and ground state.", "Another structure of this formula, one from the Materials Project in space group Pc, lies 7 meV per atom below the crystal.", "The magnetic order is undecided, since the lowest states are too close to rank with confidence."], "on_the_method": {"known_error": "We have no test on magnets or on bands as narrow as its electrons' and holes', whose masses depend strongly on the functional and the U, and whose real carriers often hop as small polarons."}}, "run_times": {"this_property": ["r²SCAN+U+rVV10 single point with band energies, 6 runs (30 atoms, 112 k-points, spin-polarised): from 62 s (bands at 1 k-point) to 4.3 min (bands at 320 k-points) on 16 vCPUs, summing to 17 min.", "BoltzTraP2, band interpolation and Boltzmann transport (30 atoms, 18 bands, 569 irreducible k-points): 11 s on 4 vCPUs (AMD EPYC).", "Together these used 4.6 vCPU-hours."]}}